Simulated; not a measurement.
{"film": "amorphous InGaZnO₄", "gas": "HF", "bond": "In–O", "reaction": "In–O + HF → In–F + H–O", "method": "Plane-wave PAW DFT in VASP 6.6.1, at Γ, in fixed periodic cells with one molecule and no spin. The learned potential PET-MAD, with D3(BJ), proposed paths from each bond's roomiest sides, chose the bonds that DFT repeats, and chose the optimiser's steps. r²SCAN+rVV10 converged every minimum and saddle on its own forces at 400 eV, and relaxed down both sides of each saddle. Vibrations, and the energies that an outcome or a doubt quotes, are also at those settings. The other energies are single points at those structures, at 600 eV and with harder PAW datasets for most non-metals, in r²SCAN+rVV10, r²SCAN, rev-vdW-DF2 and PBE0-D3(BJ), of which the last three may prefer other structures. The top and the products were also tried as a triplet and with opposed spins, in r²SCAN+rVV10.", "cells": "The film is modelled by 6 periodic cells, with no surface, which were chosen from 8 for a low energy and a wide gap. First the learned potential PET-MAD-S 1.6 quenched them from the melt at a median of about 60 K/ps, with springs to keep hot anions from pairing. r²SCAN, in an earlier build of our DFT code, then aged each by keeping whichever of over 100 local disturbances lowered it, and r²SCAN+rVV10 relaxed it to zero stress. This record uses 3 of them, with their atoms relaxed again in VASP.", "atoms_in_a_cell": {"Ga": 15, "In": 15, "O": 60, "Zn": 15}, "check_against_measurements": "These reactions missed our check against the literature, which is thin, and covers only H₂O and H₂ at Si–O, Ge–O, Si–Si and Si–N. With zero-point energies, r²SCAN+rVV10's lowest energies of reaction were 0.5 to 1.6 eV under four measured enthalpies, in silica, a sodium silicate and amorphous silicon, with one sign right. That mean error of 1.1 eV, or 530% of their size, misses both our first mark of 35% and the looser 0.3 eV that replaced it. Looking afterwards, we found each measured value between our lowest and typical ones, so these quickly made cells' most strained bonds are probably weaker than those that such measurements see. Only two of three measured orders were right, as H₂ came out harder to free from silicon than from its nitride. Two barriers met their mark of 25% on average, which says little: H₂'s release from silicon was 36% too high, and SiO₂'s typical barrier for H₂O matched a value that a model only extrapolates from the growth of cracks.", "known_errors": "In 14 such reactions of small molecules, all four functionals put the top too low against CCSD(T), by 0.16 to 0.23 eV on average (12 to 18%). So their agreement doesn't bound the error, and a rate may be 10³ to 10⁴ times too high at 25 °C, though tunnelling would raise the true one. Their energies of reaction were 0.03 to 0.05 eV off (4 to 8%). At 26 bonds in films, none of them a sulphide or selenide, our second DFT code agreed in r²SCAN+rVV10 to about 0.01 eV (1 to 2%). So did a 2×2×2 mesh, but for In₂O₃ and silicon's Si–Si, where it was 0.05 to 0.08 eV higher (3 to 13%). The search can miss the molecule's lowest pose near a bond, which leaves a barrier too low. The rest is by the learned potential. In a cell twice as wide, tops moved by 0.05 eV on average (3%) and products by 0.08 eV (13%), mostly down. The choice of random bonds leaves a typical value unsure by about 0.2 eV (11% of a top, and 27% of an energy of reaction), and a lowest value depends on these cells' few most strained bonds. The search is less sure in a film with a metal. In three of six such cases, twice the effort found a top or products 0.3 to 0.4 eV lower (about half the lowest values' mean size). It moved medians by up to 0.4 eV (45% of their mean size) for H₂O, and by up to 1.9 eV (160%) for HBr in Al₂O₃, so a large molecule's typical values in a dense film mean little.", "definitions": "The molecule H–Y splits across one of the film's bonds M–X, to give M–Y and X–H. Here M is In, X is O, and Y is the molecule's F. At a metal, Y usually ends among several cations, of which M is only one and needn't be the nearest, so a film's different bonds can give much the same products. Energies over the free gas include the strain of making room in a cell of fixed volume, which a surface would spare, and which can outweigh the bonds' own energies in a dense film or for a large molecule. The molecule reacts alone, inside the film. A second molecule, a surface, a charge or a radical can lower the barrier greatly. Other reactions, as where H goes to an atom that isn't bonded to M, weren't searched, and may be easier or end lower. These products too may lie lower once they have moved further apart. The top is the path's highest saddle, and the barrier counts from the lowest minimum found before it, which is usually the intact molecule near the bond or bound to M. Its way through the film to that minimum isn't included, and may be the slower step. The potential also proposed other forms of the molecule and of the products near the path's two ends, and the ways between those and the path weren't followed. The energy of reaction is that of the products' lowest form found. Where the film relaxed lower once the gas was taken away, energies count from that. Rates are for one bond, by harmonic transition-state theory, with no tunnelling or back reaction. Only the molecule, M, X and X's own H vibrate, none more softly than 60 cm⁻¹. A prefactor goes with the barrier as given, and so holds the zero-point term. The rate at 1 bar is the rate once there times the chance that a molecule is there, in equilibrium with an ideal gas, and free energies have each gas at 1 bar. The film needn't last at these temperatures.", "search": "The cells have 242 such bonds. The potential searched 24 at random, and 24 more whose tops or products were their cell's lowest in a quicker look at the rest. At the random ones it found the molecule falling apart once it was put there at 17, products that didn't last at 4 and the molecule splitting at another bond first at 3. Those counts aren't DFT's.", "summary_eV": {"the lowest top over the free gas": {"note": "Of the 6 bonds studied, the molecule falls apart with no barrier once it's put there at 4 and falls apart from a start with the bond already open at 2. The lowest start from which it falls apart lies about 0.3 eV under the free gas, in r²SCAN+rVV10."}, "the barrier at the bond with the lowest top": {"note": "Of the 6 bonds studied, the molecule falls apart with no barrier once it's put there at 4 and falls apart from a start with the bond already open at 2."}, "the lowest energy of reaction": {"r²SCAN+rVV10": -1.34, "r²SCAN": -1.11, "rev-vdW-DF2": -1.0, "PBE0-D3(BJ)": -1.07, "note": "M and X stay bonded."}, "a typical top over the free gas": {"note": "Of the 3 typical bonds studied, the molecule falls apart with no barrier once it's put there at 2 and falls apart from a start with the bond already open at 1."}, "a typical barrier": {"note": "None is given at a metal, where it would mostly measure dragging a bound molecule from another cation to a crowded bond."}, "a typical energy of reaction": {"r²SCAN+rVV10": -0.19, "r²SCAN": 0.03, "rev-vdW-DF2": 0.16, "PBE0-D3(BJ)": 0.09, "note": "It's over 3 bonds. M and X stay bonded at 2 of them."}}, "methods_agree_on": {"the sign of the lowest energy of reaction": true, "the sign of a typical energy of reaction": false, "the order of their energies of reaction": false}, "bonds": [{"cell": 1, "atoms_M_and_X": [16, 84], "chosen_for": "being typical", "outcome": "Once put beside the bond, the molecule falls apart with no barrier. It was let go from a structure that the potential had relaxed with the molecule held together, which is no minimum, and which r²SCAN+rVV10 at 400 eV puts about 1.2 eV over the free gas. The products' lowest form is 0.23 eV under the path's own end.", "over_the_free_gas_and_the_bare_film_eV": {"products": {"r²SCAN+rVV10": 0.15, "r²SCAN": 0.35, "rev-vdW-DF2": 0.56, "PBE0-D3(BJ)": 0.34}}, "r²SCAN+rVV10": {"zero-point_energies_to_add_eV": {"products": 0.13}, "bare_film": {"M's_neighbours_Å": "O 2.07, O 2.15, O 2.18, O 2.24, O 2.24, O 2.26", "X's_neighbours_Å": "Zn 1.94, Zn 1.98, In 2.18, In 2.26", "angles_at_X_from_M_degrees": [90, 99, 132], "distances_Å": {"M–X": 2.26}, "Bader_charges": {"M": 1.92, "X": -1.27}, "gap_at_Γ_eV": {"r²SCAN+rVV10": 1.49, "PBE0-D3(BJ)": 3.42}}, "products": {"distances_Å": {"M–X": 3.24, "M–Y": 2.1, "Y–H": 3.31, "X–H": 0.98}, "Bader_charges": {"M": 1.96, "X": -1.29, "Y": -0.79, "H": 0.63}, "Y's_neighbours_Å": "In 2.10, In 2.17, Zn 2.23", "other_bonds_changed": {"made": {"In–F(Y)": 1}}, "gap_at_Γ_eV": {"r²SCAN+rVV10": 1.5, "PBE0-D3(BJ)": 3.43}}, "atoms_about_M_in_the_products_Å": "In(M) 0.00 0.00 0.00; O -0.77 -1.92 0.27; F(Y) -0.50 1.96 -0.57; O -1.91 0.47 0.79; O 0.61 0.11 -2.11; O 0.59 -0.17 2.16; O 2.24 0.23 0.14; Ga -2.49 -1.32 0.56; O(X) 0.87 2.87 1.24; Zn 0.56 1.68 2.74; In 0.42 2.32 -2.49; Ga -2.35 1.98 1.70; Zn -2.82 0.84 -2.09; In 2.89 2.27 0.39; O -1.49 1.49 -3.25; Zn -0.46 4.04 0.25; H(H) 1.38 3.64 1.58; O -0.20 4.13 -1.70; O 1.73 2.36 4.10; O 2.92 4.25 1.32; Zn 3.07 3.43 3.21; O 0.00 5.69 1.37; O 1.45 5.12 3.81; In 2.04 6.21 1.89", "rates": {"25 °C": {"free_energy_of_reaction_eV": 0.69}, "400 °C": {"free_energy_of_reaction_eV": 1.28}, "900 °C": {"free_energy_of_reaction_eV": 2.04}}}}, {"cell": 2, "atoms_M_and_X": [19, 42], "chosen_for": "being typical", "outcome": "With the bond already open, the molecule falls apart. It was let go from a structure that the potential had relaxed with the molecule held together, which is no minimum, and which r²SCAN+rVV10 at 400 eV puts about 1.3 eV over the free gas. M and X stay bonded in the products.", "over_the_free_gas_and_the_bare_film_eV": {"products": {"r²SCAN+rVV10": -0.73, "r²SCAN": -0.52, "rev-vdW-DF2": -0.33, "PBE0-D3(BJ)": -0.58}}, "r²SCAN+rVV10": {"zero-point_energies_to_add_eV": {"products": 0.1}, "bare_film": {"M's_neighbours_Å": "O 2.09, O 2.13, O 2.20, O 2.23, O 2.26, O 2.45", "X's_neighbours_Å": "Ga 1.86, In 2.13, In 2.17", "angles_at_X_from_M_degrees": [98, 136], "distances_Å": {"M–X": 2.13}, "Bader_charges": {"M": 1.92, "X": -1.29}, "gap_at_Γ_eV": {"r²SCAN+rVV10": 1.32, "PBE0-D3(BJ)": 3.24}}, "products": {"distances_Å": {"M–X": 2.44, "M–Y": 2.11, "Y–H": 3.38, "X–H": 1.0}, "Bader_charges": {"M": 1.97, "X": -1.32, "Y": -0.8, "H": 0.62}, "Y's_neighbours_Å": "In 2.11, Zn 2.31, In 2.59, In 2.61", "other_bonds_changed": {"parted": {"In(M)–O": 1}}, "gap_at_Γ_eV": {"r²SCAN+rVV10": 1.41, "PBE0-D3(BJ)": 3.33}}, "atoms_about_M_in_the_products_Å": "In(M) 0.00 0.00 0.00; O 1.26 0.26 1.66; F(Y) -0.37 -1.85 0.94; O -1.52 1.29 0.80; O 0.63 1.95 -0.66; O 0.68 -1.11 -1.71; O(X) -1.88 -0.32 -1.53; Ga -0.63 -0.37 -3.03; O 2.03 -2.36 0.22; H(H) -2.50 -1.10 -1.57; Zn 1.54 -1.73 2.23; Ga 0.74 -2.99 -1.04; Ga -3.14 0.36 1.06; O -2.79 -1.41 1.43; O -1.07 -3.35 -1.30; In -2.54 -2.98 0.09; O 0.10 -1.47 3.80; In -1.74 -2.21 3.13; In -3.51 1.17 -2.17; O -4.32 0.59 -0.33; O -2.08 0.59 -4.00; O -1.67 -3.98 1.80; O -3.76 -2.45 -1.68; In -2.11 -3.51 -3.07; O -4.62 -0.15 -3.39", "rates": {"25 °C": {"free_energy_of_reaction_eV": -0.21}, "400 °C": {"free_energy_of_reaction_eV": 0.38}, "900 °C": {"free_energy_of_reaction_eV": 1.13}}}}, {"cell": 2, "atoms_M_and_X": [20, 90], "chosen_for": "a low top", "outcome": "Once put beside the bond, the molecule falls apart with no barrier. It was let go from a structure that the potential had relaxed with the molecule held together, which is no minimum, and which r²SCAN+rVV10 at 400 eV puts about 0.1 eV under the free gas. M and X stay bonded in the products.", "over_the_free_gas_and_the_bare_film_eV": {"products": {"r²SCAN+rVV10": -1.08, "r²SCAN": -0.86, "rev-vdW-DF2": -0.72, "PBE0-D3(BJ)": -0.86}}, "r²SCAN+rVV10": {"zero-point_energies_to_add_eV": {"products": 0.11}, "bare_film": {"M's_neighbours_Å": "O 2.12, O 2.15, O 2.18, O 2.22, O 2.25, O 2.56", "X's_neighbours_Å": "Zn 1.91, In 2.12, In 2.16", "angles_at_X_from_M_degrees": [116, 138], "distances_Å": {"M–X": 2.12}, "Bader_charges": {"M": 1.94, "X": -1.27}, "gap_at_Γ_eV": {"r²SCAN+rVV10": 1.32, "PBE0-D3(BJ)": 3.24}}, "products": {"distances_Å": {"M–X": 2.4, "M–Y": 2.39, "Y–H": 1.66, "X–H": 0.99}, "Bader_charges": {"M": 1.99, "X": -1.29, "Y": -0.81, "H": 0.64}, "Y's_neighbours_Å": "Zn 2.07, In 2.39", "other_bonds_changed": {"made": {"In–O": 1, "Zn–F(Y)": 1}, "parted": {"In–O": 2}}, "gap_at_Γ_eV": {"r²SCAN+rVV10": 1.36, "PBE0-D3(BJ)": 3.29}}, "atoms_about_M_in_the_products_Å": "In(M) 0.00 0.00 0.00; O -1.65 0.02 -1.39; O 1.91 -0.90 0.69; O 0.72 1.71 -1.24; O -1.13 -1.75 0.78; O 0.87 -1.12 -1.77; F(Y) 1.31 1.45 1.37; O(X) -1.17 1.66 1.28; H(H) -0.25 2.01 1.35; Zn 3.20 0.71 0.98; Ga 2.16 2.80 -0.80; Zn -1.39 1.26 3.21; O -1.19 4.00 -0.56; O 1.70 4.02 0.50; In -2.43 3.54 1.08; Zn 2.07 3.47 2.36; O 0.64 3.16 3.52; O 3.66 2.41 2.19; O -2.30 3.32 3.31", "rates": {"25 °C": {"free_energy_of_reaction_eV": -0.55}, "400 °C": {"free_energy_of_reaction_eV": 0.02}, "900 °C": {"free_energy_of_reaction_eV": 0.76}}}}, {"cell": 2, "atoms_M_and_X": [23, 48], "chosen_for": "a low top", "outcome": "With the bond already open, the molecule falls apart. It was let go from a structure that the potential had relaxed with the molecule held together, which is no minimum, and which r²SCAN+rVV10 at 400 eV puts about 0.3 eV under the free gas. The products' lowest form is 0.12 eV under the path's own end.", "over_the_free_gas_and_the_bare_film_eV": {"products": {"r²SCAN+rVV10": -1.19, "r²SCAN": -0.96, "rev-vdW-DF2": -0.82, "PBE0-D3(BJ)": -0.96}}, "r²SCAN+rVV10": {"zero-point_energies_to_add_eV": {"products": 0.11}, "bare_film": {"M's_neighbours_Å": "O 2.06, O 2.07, O 2.08, O 2.20, O 2.39", "X's_neighbours_Å": "Zn 1.93, Zn 2.00, In 2.20, In 2.22", "angles_at_X_from_M_degrees": [103, 104, 105], "distances_Å": {"M–X": 2.2}, "Bader_charges": {"M": 1.9, "X": -1.26}, "gap_at_Γ_eV": {"r²SCAN+rVV10": 1.32, "PBE0-D3(BJ)": 3.24}}, "products": {"distances_Å": {"M–X": 4.2, "M–Y": 2.14, "Y–H": 3.5, "X–H": 0.98}, "Bader_charges": {"M": 1.95, "X": -1.26, "Y": -0.8, "H": 0.63}, "Y's_neighbours_Å": "Zn 1.98, In 2.14", "other_bonds_changed": {"made": {"In–O": 1, "In(M)–O": 1, "Zn–F(Y)": 1}, "parted": {"In–O": 1, "In(M)–O": 1, "O–Zn": 1}}, "gap_at_Γ_eV": {"r²SCAN+rVV10": 1.41, "PBE0-D3(BJ)": 3.34}}, "atoms_about_M_in_the_products_Å": "In(M) 0.00 0.00 0.00; O 0.12 -1.83 0.90; O 1.81 1.02 -0.07; O -1.49 1.37 -0.57; F(Y) -0.34 0.82 1.95; O -0.38 -1.09 -1.81; Ga 0.45 -1.60 2.69; O 1.97 -0.52 2.67; In -2.66 2.68 1.04; O -1.19 -1.40 3.49; Zn -0.91 1.64 3.66; Zn 1.02 3.41 2.07; O(X) -1.01 3.22 2.50; O -1.72 4.21 -0.23; H(H) -1.34 4.00 3.00; O -3.83 4.01 2.25; O 1.21 4.98 3.27; O -0.75 6.37 1.60; O 0.10 3.73 5.54; Zn -3.91 3.89 4.17; Zn -0.25 6.27 3.52; O -1.75 5.53 4.41", "rates": {"25 °C": {"free_energy_of_reaction_eV": -0.66}, "400 °C": {"free_energy_of_reaction_eV": -0.1}, "900 °C": {"free_energy_of_reaction_eV": 0.63}}}, "doubts": ["Some of these results are doubtful; see the notes after them."], "notes_on_the_results": {"doubts": ["With the gas taken from the path's start, the film relaxes to a form 0.23 eV over its first, so energies over the bare film may be too high by as much."]}}, {"cell": 2, "atoms_M_and_X": [28, 44], "chosen_for": "being typical", "outcome": "Once put beside the bond, the molecule falls apart with no barrier. It was let go from a structure that the potential had relaxed with the molecule held together, which is no minimum, and which r²SCAN+rVV10 at 400 eV puts about 1.1 eV over the free gas. M and X stay bonded in the products.", "over_the_free_gas_and_the_bare_film_eV": {"products": {"r²SCAN+rVV10": 0.01, "r²SCAN": 0.27, "rev-vdW-DF2": 0.27, "PBE0-D3(BJ)": 0.51}}, "r²SCAN+rVV10": {"zero-point_energies_to_add_eV": {"products": 0.12}, "bare_film": {"M's_neighbours_Å": "O 2.09, O 2.15, O 2.15, O 2.18, O 2.18", "X's_neighbours_Å": "Ga 1.88, Zn 1.99, In 2.15, In 2.34", "angles_at_X_from_M_degrees": [105, 106, 120], "distances_Å": {"M–X": 2.15}, "Bader_charges": {"M": 1.89, "X": -1.27}, "gap_at_Γ_eV": {"r²SCAN+rVV10": 1.32, "PBE0-D3(BJ)": 3.24}}, "products": {"distances_Å": {"M–X": 2.32, "M–Y": 2.24, "Y–H": 1.87, "X–H": 0.98}, "Bader_charges": {"M": 1.94, "X": -1.29, "Y": -0.81, "H": 0.64}, "Y's_neighbours_Å": "Zn 2.12, Ga 2.21, In 2.24", "other_bonds_changed": {"made": {"Ga–O": 2, "Ga–F(Y)": 1, "In–O": 1, "O–Zn": 1, "Zn–F(Y)": 1}, "parted": {"In–O": 2, "In–O(X)": 1, "In(M)–O": 1}}, "gap_at_Γ_eV": {"r²SCAN+rVV10": 1.33, "PBE0-D3(BJ)": 3.25}}, "atoms_about_M_in_the_products_Å": "In(M) 0.00 0.00 0.00; O -1.70 0.93 -0.76; O 1.12 0.41 -1.71; O 0.12 -2.02 0.69; F(Y) -0.05 1.96 1.07; O(X) 1.88 0.49 1.27; O -0.98 -1.40 -1.82; H(H) 1.75 1.45 1.09; Ga 3.43 -0.40 0.49; Zn 1.68 0.08 3.25; In -2.62 2.65 -0.13; O -0.59 3.52 -1.16; O -2.16 1.56 2.68; O 2.89 -1.84 1.69; O 1.85 3.43 -0.08; Zn -0.61 2.73 2.97; O 3.88 1.09 -0.62; Ga 0.15 4.12 0.61; O -1.72 4.04 1.20; In 3.94 2.82 0.32; O 0.60 4.26 2.60; O 3.87 2.95 2.38", "rates": {"25 °C": {"free_energy_of_reaction_eV": 0.55}, "400 °C": {"free_energy_of_reaction_eV": 1.12}, "900 °C": {"free_energy_of_reaction_eV": 1.86}}}}, {"cell": 2, "atoms_M_and_X": [28, 86], "chosen_for": "being typical", "no_result": "r²SCAN+rVV10 gave no result here. The products didn't come to rest."}, {"cell": 3, "atoms_M_and_X": [24, 56], "chosen_for": "low products", "outcome": "Once put beside the bond, the molecule falls apart with no barrier. It was let go from a structure that the potential had relaxed with the molecule held together, which is no minimum, and which r²SCAN+rVV10 at 400 eV puts about 0.1 eV over the free gas. The products' lowest form is 0.43 eV under the path's own end. M and X stay bonded in the products.", "over_the_free_gas_and_the_bare_film_eV": {"products": {"r²SCAN+rVV10": -1.34, "r²SCAN": -1.11, "rev-vdW-DF2": -1.0, "PBE0-D3(BJ)": -1.07}}, "r²SCAN+rVV10": {"zero-point_energies_to_add_eV": {"products": 0.12}, "bare_film": {"M's_neighbours_Å": "O 2.07, O 2.10, O 2.10, O 2.14, O 2.15", "X's_neighbours_Å": "In 2.03, Zn 2.05, In 2.10, Zn 2.19", "angles_at_X_from_M_degrees": [101, 119, 128], "distances_Å": {"M–X": 2.1}, "Bader_charges": {"M": 1.92, "X": -1.25}, "gap_at_Γ_eV": {"r²SCAN+rVV10": 1.43, "PBE0-D3(BJ)": 3.34}}, "products": {"distances_Å": {"M–X": 2.21, "M–Y": 2.24, "Y–H": 3.83, "X–H": 0.99}, "Bader_charges": {"M": 1.98, "X": -1.28, "Y": -0.82, "H": 0.62}, "Y's_neighbours_Å": "Zn 2.21, In 2.24, Ga 2.38", "gap_at_Γ_eV": {"r²SCAN+rVV10": 1.42, "PBE0-D3(BJ)": 3.33}}, "atoms_about_M_in_the_products_Å": "In(M) 0.00 0.00 0.00; O -0.27 1.16 -1.71; O 1.49 0.92 1.17; O -0.60 -1.37 1.54; O 1.01 -1.66 -1.01; O(X) -1.80 -1.09 -0.67; F(Y) -1.53 1.52 0.60; H(H) -1.47 -1.99 -0.92; In 0.47 -3.11 0.52; Ga -1.16 2.72 -1.42; Zn -2.58 -1.72 1.11; Zn -1.92 0.46 2.86; O -0.63 1.82 3.16; In -2.69 -0.54 -2.49; Zn 0.50 -2.26 -3.01; O -3.45 -0.04 1.61; Zn -3.67 1.28 0.08; O -1.28 -3.77 -0.50; O -1.18 -1.46 -3.62; O -2.98 2.49 -1.45; O -0.95 4.22 -0.32; O -4.39 0.04 -1.27; O -3.41 -2.61 -2.22; Zn -2.70 4.06 0.52; Ga -3.11 -4.00 -0.95", "rates": {"25 °C": {"free_energy_of_reaction_eV": -0.81}, "400 °C": {"free_energy_of_reaction_eV": -0.23}, "900 °C": {"free_energy_of_reaction_eV": 0.52}}}}], "run_times": ["r²SCAN+rVV10 relaxation of the film alone, in VASP, 3 runs (105 atoms): 842 to 3,823 s each on 16 vCPUs (AMD EPYC).", "a search for the reaction's paths with the learned potential PET-MAD and D3(BJ), 3 runs (107 atoms): 3,788 to 4,620 s each on 8 vCPUs (AMD EPYC, Intel Xeon).", "r²SCAN+rVV10 search for the saddle and its two sides, in VASP, with the learned potential PET-MAD choosing the steps, 7 runs (107 atoms): 1,504 to 8,995 s each on 16 vCPUs (AMD EPYC, Intel Xeon).", "r²SCAN+rVV10 relaxation of the products, in VASP, with the learned potential PET-MAD choosing the steps, 7 runs (107 atoms): 541 to 2,554 s each on 16 vCPUs (AMD EPYC, Intel Xeon).", "single points in r²SCAN+rVV10, then rev-vdW-DF2, then r²SCAN, then PBE0-D3(BJ), in VASP, 10 runs (2 to 107 atoms): 238 to 15,841 s each on 16 vCPUs (AMD EPYC, Intel Xeon).", "r²SCAN+rVV10 vibrations of the reacting atoms, by finite differences, in VASP, 12 runs (105 to 107 atoms): 1,031 to 4,450 s each on 16 vCPUs (AMD EPYC).", "r²SCAN+rVV10 single points with no spin, opposed spins and as a triplet, in VASP, 6 runs (107 atoms): 1,441 to 4,126 s each on 16 vCPUs (AMD EPYC, Intel Xeon).", "r²SCAN+rVV10 relaxation of the film once the gas is taken out, in VASP, with the learned potential PET-MAD choosing the steps, 6 runs (105 atoms): 805 to 6,493 s each on 16 vCPUs (AMD EPYC, Intel Xeon).", "r²SCAN+rVV10 relaxation and vibrations of the free gas, in VASP (2 atoms): 341 s on 16 vCPUs (Intel Xeon)."]}